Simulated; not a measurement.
{"material": "amorphous Al₂O₃", "defect": "interstitial Pt", "method": "These results are calculated by density functional theory, in the hybrid HSE06 unless a key names another functional. The film is modelled by 6 periodic cells, with no surface, which were chosen from 8 for a low energy and a wide gap. First the learned potential PET-MAD-S 1.6 quenched them from the melt at about 60 K/ps, with springs to keep hot anions from pairing. r²SCAN then aged each by keeping whichever of over 100 local disturbances lowered it, and r²SCAN+rVV10 relaxed it to zero stress. Plain r²SCAN then relaxed its atoms once more. Each site is a random hollow of a cell. The film only relaxes about the defect, and isn't melted or annealed with it, so an impurity that was there during growth may be bonded otherwise. The search can move the defect by a bond or more, and to another place at each charge. Our plane-wave PAW DFT code relaxed each charge at fixed volume and spin, first in r²SCAN (500 eV) from distorted starts and from the neighbouring charges' structures, and then in HSE06 (450 eV) from the best of those, at the k-point (¼, ¼, ¼), with Γ too for the band edges. Spin–orbit coupling and zero-point motion are left out. Charged cells have Kumagai and Oba's correction, and vertical levels that of Gake et al., both in our own code, with the film's dielectric constants from perturbation theory in r²SCAN, at Γ in one to three of its cells.", "known_error": "In our tests, mostly on vacancies, H and main-group guests in oxides and nitrides, a site's thermodynamic level in HSE06 moved by 0.05 eV in VASP at the same structures (root mean square), by 0.2 in a cell four times as large, and by 0.2 with 60% more starts, which moved a mean of six sites by 0.1. Most hardly moved, and a few by 1 eV or more. Those starts moved HSE06's vertical levels by 0.4 eV, and formation energies in both HSE06 and r²SCAN by 0.2, apart from two sites in Si₃N₄. Where we compared them, HSE06's gaps of such cells lay from about 1.5 eV under measured ones (SiO₂ and AlN) to about 1 over (Nb₂O₅), so whether a level near an edge is in a real film's gap isn't settled.", "check_against_measurements": "In HSE06, eleven vertical levels in amorphous oxides were 0.9 eV from measured absorption, photoemission and detrapping energies (root mean square), which misses our bar of 0.6, though an absorption also has the attraction that these leave out. The error in a change was 1.2 eV, against 2.1 for predicting none. HSE06's thermodynamic levels in two silicate glasses failed against redox potentials in melts: under 80% of pairs were in order, and changes were worse than predicting none. A melt compensates each charge and these cells don't, and the errors follow the defect's charge, by about 1 eV for each unit.", "definitions": "A level is the Fermi level at which two relaxed charges are equal in energy, whatever barrier lies between them. A vertical level keeps the atoms of its first charge, and has no attraction between electron and hole. Each method's edges are its own highest filled and lowest empty levels of the same cell with nothing added. They can be tail states, and they and the film's own traps can lie on the miscoordinated atoms that a fast quench leaves. U is the level at which a charge gains an electron less that at which it loses one. It is given only at sites where every carrier is on or beside the defect, and the spin on the Pt changes in both steps with no bond between anions made or broken, so its mean needn't be the difference of the mean levels. A carrier counts as spread if under about half of it lies in a sphere of 15 atoms' volume. So small a cell can't hold a shallow, hydrogen-like state. A state with no unpaired electron is spin-restricted. Each method has its own state of each charge, which is the lowest that it found, except that one with a spread carrier has to be 0.7 eV lower to count, and one with a carrier trapped elsewhere 0.5 eV. Charges that weren't tried can be lower, as the film itself can trap further carriers. A bond is any contact within 0.45 Å of the covalent radii's sum that no third atom bridges at over 80°. Formation energies have the Fermi level at the method's own valence edge, and exchange atoms with fcc Pt. They leave out what the glass itself gained, where undoing the defect shows a gain. If the Pt held all the change, its formal valence would be the charge.", "charges_tried": ["+3", "+2", "+1", "0", "−1"], "charges_left_out_as_too_large_for_the_cell": ["+4"], "sites": 6, "levels": [{"charges": "+3/+2", "above_valence_edge_in_hse06_ev": {"mean": 0.22, "standard_deviation": 0.39, "sites": 6}, "below_conduction_edge_in_hse06_ev": {"mean": 5.25, "standard_deviation": 0.42, "sites": 6}, "above_valence_edge_by_site_in_hse06_ev": [0.59, -0.05, 0.17, -0.32, 0.72, 0.19], "above_valence_edge_in_r2scan_ev": {"mean": -0.52, "standard_deviation": 0.33, "sites": 6}, "notes_on_hse06": ["At 2 of the 6 sites it lies below the valence edge, so charge +3 is at best metastable."]}, {"charges": "+2/+1", "above_valence_edge_in_hse06_ev": {"mean": 2.26, "standard_deviation": 0.35, "sites": 6}, "below_conduction_edge_in_hse06_ev": {"mean": 3.2, "standard_deviation": 0.48, "sites": 6}, "above_valence_edge_by_site_in_hse06_ev": [1.95, 1.79, 2.35, 2.22, 2.75, 2.49], "above_valence_edge_in_r2scan_ev": {"mean": 1.29, "standard_deviation": 0.35, "sites": 6}}, {"charges": "+1/0", "above_valence_edge_in_hse06_ev": {"mean": 2.2, "standard_deviation": 0.18, "sites": 6}, "below_conduction_edge_in_hse06_ev": {"mean": 3.26, "standard_deviation": 0.15, "sites": 6}, "above_valence_edge_by_site_in_hse06_ev": [2.48, 2.18, 2.09, 2.29, 1.94, 2.23], "above_valence_edge_in_r2scan_ev": {"mean": 1.35, "standard_deviation": 0.16, "sites": 6}}, {"charges": "0/−1", "above_valence_edge_in_hse06_ev": {"mean": 4.8, "standard_deviation": 0.51, "sites": 6}, "below_conduction_edge_in_hse06_ev": {"mean": 0.67, "standard_deviation": 0.39, "sites": 6}, "above_valence_edge_by_site_in_hse06_ev": [5.33, 5.25, 5.05, 4.32, 4.75, 4.07], "above_valence_edge_in_r2scan_ev": {"mean": 3.79, "standard_deviation": 0.52, "sites": 6}}, {"charges": "+2/0", "above_valence_edge_in_hse06_ev": {"mean": 2.23, "standard_deviation": 0.13, "sites": 6}, "below_conduction_edge_in_hse06_ev": {"mean": 3.23, "standard_deviation": 0.26, "sites": 6}, "above_valence_edge_by_site_in_hse06_ev": [2.22, 1.99, 2.22, 2.26, 2.34, 2.36], "above_valence_edge_in_r2scan_ev": {"mean": 1.32, "standard_deviation": 0.15, "sites": 6}}], "vertical_levels": [{"from_charge": "+3", "to_charge": "+2", "above_valence_edge_in_hse06_ev": {"mean": 2.03, "standard_deviation": 0.66, "sites": 6}, "below_conduction_edge_in_hse06_ev": {"mean": 3.43, "standard_deviation": 0.65, "sites": 6}, "above_valence_edge_by_site_in_hse06_ev": [2.59, 2.49, 1.63, 0.91, 2.48, 2.09]}, {"from_charge": "+2", "to_charge": "+3", "above_valence_edge_in_hse06_ev": {"mean": -1.21, "standard_deviation": 0.2, "sites": 4}, "below_conduction_edge_in_hse06_ev": {"mean": 6.69, "standard_deviation": 0.1, "sites": 4}, "above_valence_edge_by_site_in_hse06_ev": [-1.05, null, -1.02, -1.34, -1.42, null], "notes_on_hse06": ["At 4 of the 6 sites it lies within the valence band.", "At 2 of the 6 sites there is no value, as a carrier lay away from the defect, the orbital nearest the gap wasn't the defect's, the changed state wasn't found on it, or a calculation failed. The mean leaves such sites out."]}, {"from_charge": "+2", "to_charge": "+1", "above_valence_edge_in_hse06_ev": {"mean": 4.57, "standard_deviation": 0.24, "sites": 6}, "below_conduction_edge_in_hse06_ev": {"mean": 0.89, "standard_deviation": 0.35, "sites": 6}, "above_valence_edge_by_site_in_hse06_ev": [4.64, 4.3, 4.39, 4.41, 4.86, 4.83]}, {"from_charge": "+1", "to_charge": "+2", "above_valence_edge_in_hse06_ev": {"mean": 0.11, "standard_deviation": 0.37, "sites": 6}, "below_conduction_edge_in_hse06_ev": {"mean": 5.35, "standard_deviation": 0.48, "sites": 6}, "above_valence_edge_by_site_in_hse06_ev": [0.05, -0.44, 0.06, 0.02, 0.67, 0.3], "notes_on_hse06": ["At 1 of the 6 sites it lies within the valence band."]}, {"from_charge": "+1", "to_charge": "0", "above_valence_edge_in_hse06_ev": {"mean": 4.15, "standard_deviation": 0.33, "sites": 6}, "below_conduction_edge_in_hse06_ev": {"mean": 1.32, "standard_deviation": 0.43, "sites": 6}, "above_valence_edge_by_site_in_hse06_ev": [4.12, 3.7, 4.11, 4.01, 4.7, 4.24]}, {"from_charge": "0", "to_charge": "+1", "above_valence_edge_in_hse06_ev": {"mean": 0.73, "standard_deviation": 0.38, "sites": 6}, "below_conduction_edge_in_hse06_ev": {"mean": 4.74, "standard_deviation": 0.27, "sites": 6}, "above_valence_edge_by_site_in_hse06_ev": [1.3, 0.85, 0.56, 0.87, 0.61, 0.16]}, {"from_charge": "0", "to_charge": "−1", "above_valence_edge_in_hse06_ev": {"mean": 5.94, "sites": 1}, "below_conduction_edge_in_hse06_ev": {"mean": -0.67, "sites": 1}, "above_valence_edge_by_site_in_hse06_ev": [null, null, null, null, null, 5.94], "notes_on_hse06": ["At 5 of the 6 sites there is no value, as a carrier lay away from the defect, the orbital nearest the gap wasn't the defect's, the changed state wasn't found on it, or a calculation failed. The mean leaves such sites out.", "At 1 of the 6 sites it lies within the conduction band."]}, {"from_charge": "−1", "to_charge": "0", "above_valence_edge_in_hse06_ev": {"mean": 2.48, "standard_deviation": 0.36, "sites": 6}, "below_conduction_edge_in_hse06_ev": {"mean": 2.98, "standard_deviation": 0.26, "sites": 6}, "above_valence_edge_by_site_in_hse06_ev": [2.6, 2.98, 2.74, 2.31, 2.27, 1.98]}], "u_by_charge_in_hse06_ev": {"+2": {"mean": 2.04, "standard_deviation": 0.41, "sites": 6}, "+1": {"mean": -0.06, "standard_deviation": 0.49, "sites": 6}, "0": {"mean": 2.59, "standard_deviation": 0.52, "sites": 6}}, "states_in_hse06": [{"charge": "+3", "sites_by_where_its_carriers_lie": {"on or beside the defect": 6}, "sites_where_it_is_the_lowest_of_the_charges_tried_somewhere_in_the_gap": 4, "sites_by_unpaired_electrons": {"1": 6}, "sites_by_element_with_most_spin": {"Pt": 6}, "spin_on_the_added_Pt_where_the_state_has_unpaired_electrons": {"mean": 0.62, "standard_deviation": 0.03, "sites": 6}, "bonds_of_the_added_Pt": {"O": {"mean_number": 5.0, "mean_length_angstrom": 2.07}}, "formation_energy_in_r2scan_ev": {"mean": 1.28, "standard_deviation": 0.58, "sites": 6}}, {"charge": "+2", "sites_by_where_its_carriers_lie": {"on or beside the defect": 6}, "sites_where_it_is_the_lowest_of_the_charges_tried_somewhere_in_the_gap": 6, "sites_by_unpaired_electrons": {"0": 6}, "bonds_of_the_added_Pt": {"O": {"mean_number": 4.0, "mean_length_angstrom": 2.05}, "Al": {"mean_number": 0.2, "mean_length_angstrom": 2.94}}, "formation_energy_in_r2scan_ev": {"mean": 0.76, "standard_deviation": 0.41, "sites": 6}}, {"charge": "+1", "sites_by_where_its_carriers_lie": {"on or beside the defect": 6}, "sites_where_it_is_the_lowest_of_the_charges_tried_somewhere_in_the_gap": 3, "sites_by_unpaired_electrons": {"1": 6}, "sites_by_element_with_most_spin": {"Pt": 6}, "spin_on_the_added_Pt_where_the_state_has_unpaired_electrons": {"mean": 0.71, "standard_deviation": 0.04, "sites": 6}, "bonds_of_the_added_Pt": {"O": {"mean_number": 3.0, "mean_length_angstrom": 2.16}, "Al": {"mean_number": 0.7, "mean_length_angstrom": 2.73}}, "formation_energy_in_r2scan_ev": {"mean": 2.05, "standard_deviation": 0.71, "sites": 6}}, {"charge": "0", "sites_by_where_its_carriers_lie": {"on or beside the defect": 6}, "sites_where_it_is_the_lowest_of_the_charges_tried_somewhere_in_the_gap": 6, "sites_by_unpaired_electrons": {"0": 6}, "bonds_of_the_added_Pt": {"O": {"mean_number": 2.0, "mean_length_angstrom": 2.05}, "Al": {"mean_number": 1.8, "mean_length_angstrom": 2.59}}, "formation_energy_in_r2scan_ev": {"mean": 3.4, "standard_deviation": 0.65, "sites": 6}}, {"charge": "−1", "sites_by_where_its_carriers_lie": {"on or beside the defect": 6}, "sites_where_it_is_the_lowest_of_the_charges_tried_somewhere_in_the_gap": 6, "sites_by_unpaired_electrons": {"1": 6}, "sites_by_element_with_most_spin": {"Pt": 6}, "spin_on_the_added_Pt_where_the_state_has_unpaired_electrons": {"mean": 0.49, "standard_deviation": 0.06, "sites": 6}, "bonds_of_the_added_Pt": {"Al": {"mean_number": 3.5, "mean_length_angstrom": 2.64}, "O": {"mean_number": 1.2, "mean_length_angstrom": 2.25}}, "formation_energy_in_r2scan_ev": {"mean": 7.19, "standard_deviation": 0.31, "sites": 6}}], "film": {"cells": 6, "atoms_in_a_cell": {"Al": 44, "O": 66}, "atoms_of_all_its_cells_by_number_of_bonds_in_r2scan": {"Al": {"4": 123, "5": 122, "6": 19}, "O": {"2": 13, "3": 342, "4": 41}}, "density_in_r2scan_rvv10_g_per_cm3": 3.18, "static_dielectric_constant_in_r2scan": 7.95, "electronic_dielectric_constant_in_r2scan": 2.79, "gap_in_hse06_ev": 5.46, "gap_in_r2scan_ev": 4.36, "cells_found_to_trap_one_hole_stably_with_nothing_added_in_hse06": "6 of 6", "level_of_that_hole_above_valence_edge_in_hse06_ev": {"mean": 0.62, "standard_deviation": 0.25, "sites": 6}, "cells_found_to_trap_one_electron_stably_with_nothing_added_in_hse06": "0 of 6"}, "run_times": ["a batch of r²SCAN relaxations in our DFT code, 183 runs (110 to 111 atoms): 11 to 1,041 s each on 16 vCPUs (AMD EPYC).", "a batch of r²SCAN single points in our DFT code, 6 runs (110 atoms): 9 to 12 s each on 16 vCPUs (AMD EPYC).", "a batch of HSE06 relaxations in our DFT code, 46 runs (110 to 111 atoms): 46 to 642 s each on 16 vCPUs (AMD EPYC).", "a batch of HSE06 single points in our DFT code, 12 runs (110 to 111 atoms): 19 to 6,225 s each on 16 vCPUs (AMD EPYC)."]}